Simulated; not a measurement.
{"formula": "ScTi2", "space_group": "P-62m", "property": "plasma frequency and Fermi velocity", "method": {"name": "r²SCAN", "program": "The DFT code and BoltzTraP2 26.3.1", "known_error": "In our tests on 28 metals, its plasma frequencies missed the measured ones by 13% in the median and were mostly too high, most of all in the magnets Fe and FeSn, at 1.7 and 2.6 times the measured."}, "notes": ["BoltzTraP2 interpolated the bands from 288 irreducible k-points. The sums over the Fermi surface are at 300 K, without spin–orbit coupling, averaged over magnetic domains. The plasma frequency is Drude's, unscreened. All electrons are taken to have one mean free path λ, which isn't calculated. Correlations that make electrons heavier are left out.", "These are the figures of the magnetic order that is given, and can change much with that order.", "The remaining notes are on the crystal's structure and ground state.", "r²SCAN can give a metal moments that are too large, or that the real one lacks, and can choose the wrong order."], "caution": "The crystal's structure or ground state is in some doubt; see the notes after the results.", "structure": {"cell": {"a": 5.312, "c": 4.822}, "sites": [["Sc", "2c", "1/3", "2/3", 0], ["Ti", "1a", 0, 0, 0], ["Ti", "3g", 0.3133, 0, 0.5]], "relaxed_in": "r²SCAN", "starting_structure": "a calculated one from the Open Quantum Materials Database"}, "values": {"plasma_frequency_eV": 1.86, "rms_fermi_velocity_1e5_m_per_s": 1.96, "resistivity_times_mean_free_path_1e-16_ohm_m2": 30.8, "lowest_plasma_frequency_eV": 1.64, "highest_plasma_frequency_eV": 1.96, "resistivity_times_mean_free_path_along_best_axis_1e-16_ohm_m2": 29.7, "resistivity_times_mean_free_path_along_worst_axis_1e-16_ohm_m2": 33.3, "spin_polarisation_of_current_percent": 33}, "ground_state": {"method": "r²SCAN", "program": "dft", "energy_above_hull_meV_per_atom": 81, "magnetic_order": "ferrimagnetic"}, "notes_on_the_results": {"notes": ["The plasma frequency is 1.96 eV in the ab plane and 1.64 along c, with a root mean square of 1.86.", "The resistivity times λ is 29.7 × 10⁻¹⁶ Ω m² in the ab plane and 33.3 along c, with a harmonic mean of 30.8.", "The mean plasma frequency is 1.08 eV for the spin of the positive moments and 1.52 eV for the spin of the negative moments, which add in squares. In these sums the two spins have 0.25 and 0.44 states per eV and atom, with root-mean-square velocities of 1.89 and 1.99 × 10⁵ m/s. With one relaxation time, the current's spin polarisation is 33%, in favour of the spin of the negative moments.", "The remaining notes are on the crystal's structure and ground state.", "Another structure of this formula, one from OQMD in space group Cmcm, lies 23 meV per atom below the crystal."]}, "run_times": {"this_property": ["r²SCAN single point with band energies, 3 runs (6 atoms, 768 k-points, spin-polarised): from 30 s (bands at 115 k-points) to 58 s (bands at 320 k-points) on 16 vCPUs (Intel Xeon), summing to 2.4 min.", "BoltzTraP2, band interpolation and Boltzmann transport, 2 runs (6 atoms): 5 s (18 bands, 115 irreducible k-points) and 6 s (17 bands, 288 irreducible k-points) on 4 vCPUs (AMD EPYC).", "Together these used 38 vCPU-minutes."]}}